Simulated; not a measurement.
{"formula": "SrSe", "space_group": "Fm-3m", "property": "the elastic constants, and the bulk, shear and Young's moduli", "method": {"name": "small strains, starting from the crystal as relaxed in r²SCAN+rVV10", "program": "our DFT code", "run_in": "r²SCAN+rVV10", "as_run": ["Our DFT code strained the relaxed crystal, in r²SCAN+rVV10."], "in_general": "The cell is strained slightly along each independent direction, its atoms are relaxed, and the elastic constants are read from the stresses, in the ground state's own method and magnetic order. The moduli are Hill's means for a dense polycrystal at 0 K. They say how a perfect crystal gives at first, and nothing of when it yields or breaks. Our DFT code, VASP or ABINIT gives the forces and stresses, and our own scripts fit the constants to them. Outside our DFT code they also relax the atoms, and they correct VASP's stress for its cutoff."}, "notes": ["Our DFT code strained the relaxed crystal, in r²SCAN+rVV10."], "structure": {"cell": {"a": 6.242}, "sites": [["Sr", "4a", 0, 0, 0], ["Se", "4b", 0.5, 0.5, 0.5]], "relaxed_in": "r²SCAN+rVV10", "starting_structure": "a measured one from the Crystallography Open Database"}, "values": {"bulk_modulus_in_GPa": 47, "shear_modulus_in_GPa": 31, "Young's_modulus_in_GPa": 76}, "notes_on_the_results": {"notes": ["Elastic constants in GPa (atoms relaxed under strains of about 1%): C₁₁ = 111, C₁₂ = 14.8, C₄₄ = 22.9.", "A polycrystal, by Hill's mean: bulk modulus 46.7 GPa, shear modulus 30.9 GPa, Young's modulus 76.0 GPa, Poisson's ratio 0.23."]}, "run_times": {"this_calculation": ["Our DFT code, r²SCAN+rVV10 relaxation in a fixed cell for the elastic constants, 2 runs (2 atoms, 7×7×7 k-mesh, 1 step): 5 to 17 s each on 4 vCPUs (Intel Xeon)."]}}